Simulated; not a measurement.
{"formula": "YCd", "space_group": "Pm-3m", "property": "surface energy and work function", "of": {"face": "(1 1 1)", "termination": "half a plane of Cd, with Y at 1.08 Å beneath it as cut"}, "method": {"name": "r²SCAN on a slab", "program": "dft", "known_error": "In our r²SCAN tests, work functions were 0.2 eV too low on average and up to 0.7 (37 faces of 16 crystals), and five elements' mean surface energies within 21% of measurement; compounds' are untested."}, "notes": ["The surface stress is rough: in our test on one face of a metal, it went from 0.8 to 1.9 N/m with the mesh and the thickness.", "The cut leaves half of one plane on each side, and a face that ends in a whole plane can have very different values.", "The cut breaks 24.8 Y–Cd (3.24 Å), 12.4 Cd–Cd (3.74 Å) and 12.4 Y–Y (3.74 Å) bonds per nm², for the two new faces together.", "The slab is bare and stoichiometric. A learned potential (PET-OMat) chose its cut and starting positions, from which r²SCAN relaxed it. A reconstruction may have been missed, and no other thickness was tried."], "values": {"surface_energy_J_per_m2": 1.2, "work_function_eV": 3.25, "tensile_surface_stress_averaged_over_directions_N_per_m": 1.1, "outer_atoms_move_out_from_slab_middle_A": {"Cd": -0.31}}, "structure": {"cell": {"a": 3.737}, "sites": [["Y", "1a", 0, 0, 0], ["Cd", "1b", 0.5, 0.5, 0.5]], "relaxed_in": "r²SCAN", "starting_structure": "a measured one from the Crystallography Open Database", "slab": {"atoms": 28, "thickness_A": 15.1, "surface_cell": {"a": 5.29, "b": 9.15, "gamma": 90.0}}}, "ground_state": {"method": "r²SCAN", "program": "dft", "energy_above_hull_meV_per_atom": 0, "magnetic_order": "none"}, "notes_on_the_results": {"notes": ["Another cut of this face gives 1.22 J/m², as the mean of its two sides."]}, "run_times": {"this_property": ["The learned potential PET-OMat, first guess at the structure, which DFT may not use (2 atoms): 8 s on 4 vCPUs (AMD EPYC).", "The learned potential PET-OMat, screening and relaxations of candidate slabs, 3 runs (at most 112 atoms): from 17 s (1 face) to 33 s (7 faces) on 16 vCPUs, summing to 71 s.", "r²SCAN relaxation in a fixed cell, 2 runs (cell with vacuum, 4 steps): 26 s (12 atoms, 70 k-points) and 38 s (8 atoms, 100 k-points) on 4 vCPUs.", "r²SCAN relaxation in a fixed cell, 2 runs (cell with vacuum): 9 s (14 atoms, 49 k-points, 4 steps) and 36 s (28 atoms, 28 k-points, 5 steps) on 16 vCPUs (AMD EPYC).", "r²SCAN single point, 2 runs (cell with vacuum): 14 s (12 atoms, 165 k-points) and 1.9 min (28 atoms, 66 k-points) on 16 vCPUs (AMD EPYC).", "r²SCAN single point, 6 runs: from 9 s (2 atoms, 4,050 k-points) to 50 s (14 atoms, 121 k-points, cell with vacuum) on 4 vCPUs, summing to 3.3 min.", "Together these used 84 vCPU-minutes.", "These runs were for 4 cuts of its faces together."]}}